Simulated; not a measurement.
{"material": "amorphous SiO₂/largely crystalline HfO₂ with an oxide layer of 50% Nb and 50% Zr, at 10.9×10¹⁴ cations/cm²", "family": "thinner and thicker dipole layers between amorphous silica and largely crystalline hafnia", "design": {"dopant": "Zr", "codopant": "Nb", "share": 50, "cations": 12}, "added_cations_1e14_per_cm2": {"Nb": 5.44, "Zr": 5.44}, "method": "Learned potentials made this structure. NEP89 quenched the two films, and PET-MAD relaxed them, and then, with every mass set to 25 u, melted the middle of the stack at 5000 K, held it at 3200 K for 4.5 ps, cooled it to 1400 K in 9 ps and then to 100 K, and relaxed it. r²SCAN at 500 eV (PAW, Γ point, dipole correction) then relaxed it for up to 12 steps, towards 0.12 eV/Å. Atoms tagged 0 stayed where the potentials put them, and those tagged 2 moved as one body. The undoped stacks' and crystalline oxides' values were calculated beforehand in the DFT code, with the same PAW files. A threshold shift is the vacuum step of a blank, which is the same stack with a layer of HfO₂, less this stack's. The blank's layer has as many cations as this one. What HSE06 adds to the blank is taken from a blank with eight. No cell was tested for whether bonds still join the silica to the hafnia.", "check_against_measurements": "At this dose the method failed its check. With La, Al and Y, mean shifts from the blank were 0.37 V off, where predicting no shift gives 0.29, though the three came out in the measured order. From the stack with no layer, which wasn't the check's zero, they were 0.20 V off. The measured values were interpolated or scaled from other doses, and the other elements and quantities are unchecked at this one. No measured shift was compared for Nb. No measured shift was compared for Zr.", "limits": "There is no silicon channel, gate metal or fixed charge, and the layer was put at the interface by hand. The potentials have no explicit long-range electrostatics. PET-MAD's energies favour large dipoles more than r²SCAN's do, so it probably exaggerates differences between layers. The slab's free faces can set its gap. The melt's height is fixed by an assumed volume for each oxide, which the added thickness mostly repeats.", "note": "This is one small glass. Its step scatters from glass to glass by 0.6 to 1.2 V, depending on the layer, so only the mean of many is a prediction. A state's shares are as the DFT code divides it among the atoms, and another division would give other shares.", "zero_of_the_shifts": "The blank only adds HfO₂ to HfO₂, which should shift nothing, yet its vacuum step lies 0.41 ± 0.05 V from that of the stack with no layer, for an unknown cause. So the zero of these shifts is unsure by about that much, and those from the blank were mostly more negative than the measured ones. This layer's mean shift is negative from the blank and positive from the stack with no layer, so the calculation doesn't show which way it moves a threshold.", "threshold_shift_of_all_cells_V": {"mean": -0.252, "standard_error": 0.07, "cells": 127, "mean_from_the_stack_with_no_layer": 0.148}, "r2SCAN": {"vacuum_step_hafnia_less_silica_eV": -0.568, "slab_gap_eV": 3.328, "highest_filled_state_shares": {"Si": 0.0, "O": 0.96, "Hf": 0.04, "Nb": 0.0, "Zr": 0.0}, "lowest_empty_state_shares": {"Si": 0.03, "O": 0.33, "Hf": 0.0, "Nb": 0.63, "Zr": 0.02}, "threshold_shift_V": -1.046, "largest_force_left_eV_per_angstrom": 0.086, "dopants": {"Nb": {"effective_coordination_number": 4.43, "oxygen_bond_angstrom": 1.902, "share_of_its_oxygens_on_Si": 0.45, "share_of_its_oxygens_on_Hf": 0.28}, "Zr": {"effective_coordination_number": 5.56, "oxygen_bond_angstrom": 2.11, "share_of_its_oxygens_on_Si": 0.35, "share_of_its_oxygens_on_Hf": 0.27}}, "Si_O_Si_bridges": 38, "oxygens_on_one_Si": 20, "O_O_bonds": 0}, "structure_from_the_learned_potentials": {"cell_angstrom": [10.5, 10.5, 31.0], "elements": "Si O Si O O Si Si O Si O O O O Si O Si O O O O Si O Si O O Si Si Si O O O O Si O O Si O O O Si O O O Si O Si O O O O O O O Si Si O O O O O O O Si Si Si O Si O O Si O O Hf Hf Hf Hf Hf O O O Hf Hf O Hf Hf O O O O O O Hf O O O O O O Hf Hf O Hf O O O O O O Hf O O O Hf O Hf O Hf Hf O O O O O Hf O Hf O O O O O Hf Hf O Hf Hf O O O O O O O O O O O O O O Nb O O Nb O O O O Zr O Zr O O Zr O O O O O O O O Zr Nb O Zr O Zr O Nb O Nb Nb", "tags": "111100101001000000000101111000010101001010100010101100110001111111110011222122222111221121121212111112121112121222121121221212121221122121112122111111111111111111111111111111111111111", "positions_angstrom": [[7.212, 4.807, 9.178], [5.148, 4.875, 16.14], [2.41, 1.815, 10.814], [3.645, 1.801, 9.734], [0.617, 8.298, 5.813], [5.634, 7.336, 8.493], [5.821, 3.641, 11.597], [6.863, 6.361, 8.943], [8.1, 8.241, 12.586], [8.092, 10.269, 7.889], [0.619, 5.64, 5.948], [5.084, 7.93, 9.827], [3.835, 1.949, 5.322], [0.667, 4.243, 6.778], [4.625, 6.351, 7.667], [8.202, 0.136, 6.294], [4.425, 3.103, 7.564], [7.179, 9.641, 5.482], [0.771, 4.534, 8.377], [8.822, 2.155, 8.523], [4.677, 1.736, 8.402], [6.056, 4.042, 10.027], [8.435, 2.931, 7.156], [2.684, 8.854, 9.557], [6.917, 4.074, 12.665], [6.957, 8.654, 15.49], [4.54, 3.394, 15.909], [1.352, 7.004, 6.408], [7.817, 1.752, 6.171], [5.42, 7.312, 5.321], [9.778, 3.491, 6.456], [0.212, 8.439, 10.078], [3.579, 0.453, 5.965], [5.674, 2.251, 16.079], [2.006, 3.444, 6.346], [3.955, 8.737, 10.599], [9.753, 10.49, 5.814], [1.272, 7.04, 8.042], [3.615, 7.668, 11.792], [5.799, 8.831, 5.887], [5.634, 2.054, 11.656], [2.869, 7.014, 5.86], [3.947, 3.174, 14.407], [7.788, 0.97, 8.937], [6.238, 1.427, 8.726], [0.658, 9.84, 6.31], [8.462, 4.801, 10.214], [2.009, 0.063, 5.756], [0.264, 5.397, 10.913], [0.725, 9.852, 7.919], [7.824, 0.584, 10.504], [4.545, 10.099, 11.185], [3.978, 0.544, 7.543], [3.627, 3.347, 6.168], [9.258, 5.385, 11.519], [1.47, 0.457, 11.053], [5.976, 8.555, 7.48], [4.214, 4.76, 5.569], [7.401, 4.099, 7.679], [2.376, 6.197, 16.608], [8.726, 6.866, 11.97], [1.357, 2.962, 10.345], [8.078, 4.001, 13.807], [1.188, 4.509, 9.919], [3.166, 1.844, 13.873], [6.86, 8.823, 11.758], [1.254, 8.533, 8.831], [9.336, 4.458, 12.85], [4.566, 9.791, 5.404], [4.319, 6.324, 6.064], [9.198, 5.255, 17.381], [2.606, 5.291, 10.178], [6.878, 4.422, 24.147], [9.466, 2.669, 25.246], [4.215, 9.671, 25.239], [0.95, 4.455, 20.377], [9.468, 9.668, 25.243], [8.319, 0.922, 25.671], [5.469, 6.17, 23.663], [2.748, 6.171, 23.858], [1.632, 4.422, 24.15], [3.418, 6.359, 21.636], [2.018, 7.796, 22.017], [8.735, 2.762, 21.746], [9.465, 6.168, 25.245], [5.509, 4.424, 25.622], [0.516, 7.627, 18.26], [4.998, 3.06, 20.602], [0.259, 7.924, 25.612], [7.259, 7.823, 21.992], [0.858, 4.459, 18.363], [1.632, 7.922, 24.142], [2.484, 4.433, 21.958], [8.318, 4.422, 25.674], [7.225, 3.938, 18.093], [0.258, 4.417, 25.62], [0.59, 1.438, 18.164], [1.826, 1.065, 21.998], [0.892, 7.802, 20.311], [0.624, 1.029, 20.244], [7.147, 0.998, 22.081], [6.881, 7.917, 24.144], [3.871, 7.713, 15.105], [2.745, 2.674, 23.862], [4.122, 0.693, 20.538], [0.185, 3.122, 16.321], [1.641, 9.73, 19.778], [0.22, 2.664, 23.664], [3.267, 2.426, 21.588], [7.999, 6.168, 23.852], [6.888, 9.704, 20.35], [5.466, 2.68, 23.662], [6.882, 0.922, 24.144], [2.745, 9.672, 23.85], [8.461, 9.728, 21.632], [5.508, 0.923, 25.611], [6.065, 1.222, 20.352], [6.214, 7.597, 20.081], [8.319, 7.914, 25.671], [4.303, 8.283, 20.275], [7.994, 2.673, 23.857], [3.068, 7.925, 25.669], [10.273, 6.114, 20.281], [4.216, 2.673, 25.248], [8.406, 1.45, 17.229], [1.629, 0.921, 24.144], [7.7, 6.063, 20.079], [3.068, 0.92, 25.67], [6.216, 0.508, 18.433], [0.217, 9.673, 23.658], [5.509, 7.922, 25.615], [3.524, 9.834, 19.128], [6.405, 4.474, 19.962], [3.068, 4.425, 25.679], [4.217, 6.172, 25.248], [8.817, 6.17, 21.712], [5.468, 9.667, 23.655], [6.388, 7.323, 16.199], [5.206, 5.905, 20.944], [7.356, 4.419, 22.001], [0.224, 6.167, 23.665], [9.674, 0.911, 21.72], [0.259, 0.917, 25.618], [7.991, 9.669, 23.862], [5.812, 9.799, 15.438], [4.1, 8.616, 17.599], [1.338, 8.423, 12.819], [3.956, 0.471, 14.064], [6.983, 0.477, 13.426], [9.931, 4.382, 21.912], [7.849, 10.01, 18.323], [5.659, 6.108, 18.447], [2.045, 2.646, 20.078], [0.489, 6.092, 17.287], [7.712, 8.147, 14.145], [9.742, 8.184, 21.464], [3.048, 0.475, 17.377], [9.988, 2.856, 19.96], [7.201, 1.166, 15.527], [1.898, 1.624, 14.93], [9.388, 3.102, 17.919], [9.29, 9.408, 12.43], [9.287, 10.251, 19.554], [1.826, 7.38, 14.743], [7.511, 2.636, 20.133], [0.115, 6.678, 15.538], [2.186, 5.762, 13.315], [3.244, 3.219, 16.924], [7.755, 5.035, 14.99], [1.788, 9.202, 15.397], [7.435, 8.226, 18.46], [2.277, 6.164, 20.036], [3.654, 9.789, 15.728], [0.475, 9.436, 11.664], [8.037, 9.617, 16.324], [7.236, 5.499, 16.834], [8.192, 2.546, 14.496], [4.328, 6.737, 16.87], [2.812, 2.198, 12.334], [3.225, 5.837, 11.871], [4.573, 4.6, 12.05], [1.696, 2.119, 16.764], [6.352, 0.246, 11.78]]}, "structure_after_r2SCAN": {"cell_angstrom": [10.5, 10.5, 31.0], "elements": "Si O Si O O Si Si O Si O O O O Si O Si O O O O Si O Si O O Si Si Si O O O O Si O O Si O O O Si O O O Si O Si O O O O O O O Si Si O O O O O O O Si Si Si O Si O O Si O O Hf Hf Hf Hf Hf O O O Hf Hf O Hf Hf O O O O O O Hf O O O O O O Hf Hf O Hf O O O O O O Hf O O O Hf O Hf O Hf Hf O O O O O Hf O Hf O O O O O Hf Hf O Hf Hf O O O O O O O O O O O O O O Nb O O Nb O O O O Zr O Zr O O Zr O O O O O O O O Zr Nb O Zr O Zr O Nb O Nb Nb", "tags": "111100101001000000000101111000010101001010100010101100110001111111110011222122222111221121121212111112121112121222121121221212121221122121112122111111111111111111111111111111111111111", "positions_angstrom": [[7.326, 4.836, 9.154], [5.756, 4.895, 15.827], [2.48, 1.89, 10.821], [3.666, 1.865, 9.71], [0.617, 8.298, 5.813], [5.634, 7.336, 8.493], [6.055, 3.698, 11.651], [6.863, 6.361, 8.943], [8.212, 8.31, 12.349], [8.092, 10.269, 7.889], [0.619, 5.64, 5.948], [4.994, 7.792, 9.844], [3.835, 1.949, 5.322], [0.667, 4.243, 6.778], [4.625, 6.351, 7.667], [8.202, 0.136, 6.294], [4.425, 3.103, 7.564], [7.179, 9.641, 5.482], [0.771, 4.534, 8.377], [8.822, 2.155, 8.523], [4.677, 1.736, 8.402], [6.305, 4.0, 10.073], [8.435, 2.931, 7.156], [2.66, 8.871, 9.57], [7.195, 4.015, 12.707], [7.357, 8.666, 15.262], [5.131, 3.419, 15.67], [1.352, 7.004, 6.408], [7.817, 1.752, 6.171], [5.42, 7.312, 5.321], [9.778, 3.491, 6.456], [0.197, 8.45, 10.039], [3.579, 0.453, 5.965], [6.194, 2.227, 15.902], [2.006, 3.444, 6.346], [3.972, 8.789, 10.568], [9.753, 10.49, 5.814], [1.272, 7.04, 8.042], [3.624, 7.816, 11.843], [5.799, 8.831, 5.887], [5.689, 2.141, 11.708], [2.869, 7.014, 5.86], [4.546, 3.151, 14.162], [7.788, 0.97, 8.937], [6.238, 1.427, 8.726], [0.658, 9.84, 6.31], [8.687, 4.883, 10.028], [2.009, 0.063, 5.756], [0.477, 5.614, 10.766], [0.725, 9.852, 7.919], [7.758, 0.601, 10.502], [4.628, 10.169, 10.952], [3.978, 0.544, 7.543], [3.627, 3.347, 6.168], [9.459, 5.509, 11.32], [1.541, 0.541, 11.02], [5.976, 8.555, 7.48], [4.214, 4.76, 5.569], [7.401, 4.099, 7.679], [2.922, 6.09, 16.231], [8.804, 6.95, 11.693], [1.439, 3.074, 10.418], [8.483, 4.059, 13.702], [1.346, 4.586, 9.868], [3.782, 1.804, 13.657], [6.843, 8.879, 11.744], [1.251, 8.531, 8.818], [9.604, 4.55, 12.615], [4.566, 9.791, 5.404], [4.319, 6.324, 6.064], [9.846, 5.134, 17.165], [2.828, 5.27, 10.049], [7.544, 4.31, 23.771], [10.132, 2.557, 24.869], [4.882, 9.56, 24.862], [1.612, 4.323, 20.014], [10.134, 9.557, 24.867], [8.985, 0.811, 25.295], [6.135, 6.058, 23.286], [3.414, 6.059, 23.482], [2.298, 4.31, 23.773], [4.066, 6.273, 21.244], [2.657, 7.684, 21.641], [9.377, 2.654, 21.381], [10.131, 6.056, 24.869], [6.176, 4.313, 25.246], [1.185, 7.56, 17.92], [5.635, 2.929, 20.228], [0.925, 7.812, 25.235], [7.916, 7.7, 21.617], [1.554, 4.19, 17.948], [2.298, 7.811, 23.766], [3.116, 4.319, 21.58], [8.984, 4.31, 25.297], [7.802, 3.881, 17.734], [0.925, 4.306, 25.243], [1.184, 1.341, 17.893], [2.487, 0.957, 21.639], [1.519, 7.681, 19.955], [1.262, 0.897, 19.941], [7.792, 0.867, 21.692], [7.547, 7.805, 23.767], [4.324, 7.746, 14.782], [3.411, 2.562, 23.486], [4.8, 0.566, 20.279], [0.766, 2.93, 15.945], [2.267, 9.612, 19.487], [0.887, 2.552, 23.287], [3.926, 2.314, 21.238], [8.666, 6.056, 23.475], [7.561, 9.563, 19.962], [6.132, 2.568, 23.286], [7.548, 0.81, 23.768], [3.411, 9.561, 23.474], [9.118, 9.596, 21.282], [6.174, 0.812, 25.234], [6.716, 1.103, 19.982], [6.854, 7.464, 19.723], [8.985, 7.803, 25.295], [4.945, 8.127, 19.972], [8.66, 2.562, 23.481], [3.735, 7.814, 25.292], [10.917, 5.965, 19.853], [4.882, 2.562, 24.872], [9.014, 1.307, 17.025], [2.296, 0.81, 23.768], [8.34, 5.922, 19.692], [3.734, 0.808, 25.293], [6.828, 0.334, 18.087], [0.884, 9.561, 23.282], [6.175, 7.81, 25.238], [4.145, 9.741, 18.86], [7.008, 4.347, 19.63], [3.734, 4.313, 25.303], [4.883, 6.061, 24.871], [9.467, 6.044, 21.323], [6.134, 9.556, 23.279], [6.825, 7.331, 15.961], [5.866, 5.776, 20.624], [7.994, 4.29, 21.625], [0.89, 6.055, 23.288], [10.312, 0.797, 21.395], [0.925, 0.805, 25.241], [8.658, 9.557, 23.485], [6.232, 9.82, 15.302], [4.536, 8.553, 17.282], [1.341, 8.452, 12.775], [4.627, 0.423, 13.567], [7.375, 0.57, 13.337], [10.579, 4.28, 21.556], [8.496, 9.865, 18.016], [6.237, 6.066, 18.147], [2.706, 2.511, 19.715], [1.103, 5.99, 16.998], [8.038, 8.114, 13.921], [10.381, 8.031, 21.107], [3.697, 0.488, 17.267], [10.624, 2.753, 19.641], [7.715, 1.159, 15.354], [2.826, 1.384, 14.953], [9.952, 2.998, 17.61], [9.34, 9.523, 12.186], [9.948, 10.099, 19.239], [2.281, 7.433, 14.493], [8.159, 2.52, 19.741], [0.605, 6.652, 15.338], [2.442, 5.695, 13.106], [3.893, 3.295, 16.727], [8.315, 5.154, 14.856], [2.259, 9.209, 15.257], [8.158, 8.026, 18.087], [2.914, 6.038, 19.65], [4.088, 9.9, 15.517], [0.566, 9.491, 11.572], [8.536, 9.562, 16.012], [7.871, 5.616, 16.718], [8.702, 2.626, 14.422], [4.858, 6.701, 16.481], [2.992, 2.224, 12.315], [3.482, 5.919, 11.702], [4.926, 4.829, 12.016], [2.305, 2.213, 16.674], [6.347, 0.31, 11.881]]}, "run_times": ["melt and quench of 2 cells with the learned potential PET-MAD, 64 runs (183 atoms): 2,606 to 5,944 s each on 4 vCPUs (AMD EPYC, Intel Xeon).", "r²SCAN relaxation, 127 runs (183 atoms): 111 to 763 s each on 16 vCPUs (AMD EPYC, Intel Xeon).", "HSE06 single point, 4 runs (183 atoms): 611 to 882 s each on 16 vCPUs (AMD EPYC, Intel Xeon)."]}